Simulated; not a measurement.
{"formula": "C12H10CdN6O3", "space_group": "P-1", "property": "band gap", "method": {"name": "HSE06, without phonons or spin–orbit coupling, but for the values that name the coupling", "program": "dft", "known_error": "In our tests on crystals of molecules or rare-gas atoms, HSE06's gap was 2 to 4.6 eV narrower than our G₀W₀'s and 3.8 narrower than one measured band gap, though 0.3 above one edge of absorption."}, "notes": ["Coordinates of k are in the reciprocal axes of the conventional cell."], "structure": {"cell": {"a": 7.442, "b": 9.552, "c": 9.605, "alpha": 76.76, "beta": 90.02, "gamma": 74.07}, "sites": [["Cd", "2i", 0.0953, 0.267, 0.1304], ["C", "2i", 0.0361, 0.2064, 0.6096], ["C", "2i", 0.0748, 0.1931, 0.4703], ["C", "2i", 0.1002, 0.6691, 0.3712], ["C", "2i", 0.1482, 0.5815, 0.6253], ["C", "2i", 0.1966, 0.5622, 0.49], ["C", "2i", 0.2153, 0.0606, 0.4426], ["C", "2i", 0.2547, 0.8268, 0.9502], ["C", "2i", 0.2908, 0.6673, 0.0303], ["C", "2i", 0.2951, 0.9337, 0.552], ["C", "2i", 0.3858, 0.9495, 0.2756], ["C", "2i", 0.4254, 0.8127, 0.5195], ["C", "2i", 0.471, 0.82, 0.3784], ["O", "2i", 0.1001, 0.8865, 0.8784], ["O", "2i", 0.259, 0.1945, 0.9409], ["O", "2i", 0.3785, 0.8914, 0.9597], ["N", "2i", 0.0146, 0.7, 0.6443], ["N", "2i", 0.1728, 0.5881, 0.0146], ["N", "2i", 0.2426, 0.4556, 0.1049], ["N", "2i", 0.2626, 0.0667, 0.3071], ["N", "2i", 0.3975, 0.4543, 0.1731], ["N", "2i", 0.4309, 0.5866, 0.1279], ["H", "2i", 0.1088, 0.1211, 0.702], ["H", "2i", 0.1303, 0.6568, 0.2639], ["H", "2i", 0.2184, 0.5005, 0.722], ["H", "2i", 0.2547, 0.928, 0.661], ["H", "2i", 0.2754, 0.0892, 0.9386], ["H", "2i", 0.3061, 0.4654, 0.4774], ["H", "2i", 0.3886, 0.1941, 0.9624], ["H", "2i", 0.4168, 0.9606, 0.1645], ["H", "2i", 0.4311, 0.2712, 0.6549], ["H", "2i", 0.4879, 0.7149, 0.6055]], "relaxed_in": "r²SCAN+rVV10", "starting_structure": "a measured one from the Crystallography Open Database"}, "values": {"band_gap_eV": 4.03, "gap_type": "indirect", "valence_top_at": "zone-boundary point k = (0, 0.5, 0)", "conduction_bottom_at": "zone-boundary point k = (0.5, 0, 0)", "least_direct_gap_eV": 4.12, "least_direct_gap_at": "zone-boundary point k = (0.5, 0, −0.5)", "band_gap_with_spin_orbit_eV": 4.03}, "ground_state": {"method": "r²SCAN+rVV10", "program": "dft", "energy_above_hull_meV_per_atom": 211, "band_gap_eV": 3.32, "magnetic_order": "none"}, "notes_on_the_results": {"notes": ["Spin–orbit coupling doesn't change the gap in r²SCAN on this structure, and so is taken not to change HSE06's."]}, "run_times": {"this_property": ["HSE06 single point with band energies (64 atoms, 12 k-points, bands at 8 k-points): 1.9 min on 32 vCPUs (Intel Xeon).", "r²SCAN single point, 2 runs (64 atoms): 15 s (60 k-points) and 22 s (18 k-points) on 16 vCPUs.", "r²SCAN single point with band energies, 3 runs (64 atoms, 18 k-points): from 27 s (bands at 15 k-points) to 44 s (bands at 79 k-points) on 16 vCPUs (Intel Xeon), summing to 1.8 min.", "r²SCAN+SOC single point with band energies (64 atoms, 18 k-points, with a search for the band edges over many further k-points): 54 s on 16 vCPUs (Intel Xeon).", "Together these used 1.9 vCPU-hours.", "Of these, the runs added for a study of the band edges with spin–orbit coupling (methods run: r²SCAN, r²SCAN+SOC) used 54 vCPU-minutes.", "A calculation may also rest on runs that weren't added for it."]}}